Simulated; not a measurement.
{"formula": "Cu2MnSnTe2S2", "space_group": "C2", "property": "Bader charges", "method": {"name": "r²SCAN, with Bader's analysis of the density", "program": "our DFT code", "known_error": "In our tests on over 100 crystals, our DFT code's and VASP's mean charges of an element differed by 0.01 e in the median, and by about 0.3 e at most, in perchlorates, where our DFT code's match a calculation with all the electrons."}, "notes": ["A Bader charge is not an oxidation state: in a salt it's usually smaller, and in an alloy it also counts how the atoms share the space.", "Our own script averages the atoms' charges, and gives any maximum of the density on a bond between two like atoms of a non-metal or metalloid to those atoms.", "The values leave out spin–orbit coupling.", "The remaining notes are on the crystal's structure and ground state.", "r²SCAN can choose the wrong magnetic order, or give one to a crystal that really has none."], "caution": "The crystal's structure or ground state is in some doubt; see the notes after the results.", "structure": {"cell": {"a": 12.873, "b": 5.808, "c": 5.839, "beta": 116.17}, "sites": [["Cu", "4c", 0.2499, 0, 0.3007], ["Mn", "2a", 0, 0.4508, 0], ["Sn", "2b", 0, 0.0262, 0.5], ["Te", "4c", 0.1405, 0.7433, 0.8964], ["S", "4c", 0.1335, 0.2531, 0.3818]], "relaxed_in": "r²SCAN", "starting_structure": "a calculated one from the Open Quantum Materials Database"}, "values": {"mean_charges_e": {"Cu": 0.4, "Mn": 1.08, "Sn": 1.1, "Te": -0.54, "S": -0.95}, "mean_basin_volumes_Å3": {"Cu": 15.5, "Mn": 15.7, "Sn": 22.6, "Te": 37.0, "S": 26.3}}, "ground_state": {"method": "r²SCAN", "program": "our DFT code", "energy_above_hull_meV_per_atom": 72, "magnetic_order": "antiferromagnetic"}, "notes_on_the_results": {"notes": ["The remaining notes are on the crystal's structure and ground state.", "Without a U, the gap in r²SCAN of a compound with moments on an open d shell can be several times too narrow."]}, "run_times": {"this_property": ["Our DFT code, r²SCAN single point with Bader charges (16 atoms, 240 k-points, spin-polarised): 83 s on 16 vCPUs (AMD EPYC)."]}}